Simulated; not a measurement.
{"step": "Ru(acac)2(CO)2* → Ru(acac)2(CO)* + CO*", "covered_by": "acac*, 2 in the cell, or 1.3 a nm²", "abbreviations": {"acac": "acetylacetonate, C5H7O2"}, "face": "Ru(0001)", "about": "Part of a network of reactions for the thermal atomic layer deposition of Ru on itself. The slab was cut from the crystal at rev-vdW-DF2's lattice (a = 2.711, c = 4.276 Å), and is 6.4 Å thick, with its lowest 50% of atoms held. In rev-vdW-DF2's tests of this slab with Cl, CO and an adatom, a finer k-mesh than the energies' moved an energy of adsorption by up to 0.01 eV (0.5%), a wider cell (where the site was the same) by 0.01 eV (0.6%), and more held layers by 0.07 eV (3.3%), where the percentages are of those energies' mean size.", "method": "Plane-wave PAW DFT in our DFT code. rev-vdW-DF2 made the structures and vibrations, from starts that learned potentials proposed, and r²SCAN+rVV10, optB88-vdW and RPBE are single points on those structures. optB88-vdW is close kin to rev-vdW-DF2, so their agreement shows little. RPBE has no dispersion, so it binds large fragments too weakly, to the slab and to each other. A star marks what is adsorbed. Energies are electronic, with no zero-point energy unless they say so. PET-MAD ran with D3 dispersion. The slab is Ru100, with its lowest 50 atoms held, in a cell of 1.59 nm² by 27.5 Å, with a dipole correction. Its k-mesh is 2×2 shifted for structures and 3×3 shifted for energies, which are extrapolated from a Gaussian smearing of 0.2 eV. Each energy had a search for lower electronic states. rev-vdW-DF2's also tested for a magnet, and the other methods have spin only where it found one. In a bond or a structure the slab's atoms are marked (s) and the layer's (l), and z is from the slab's highest atom under the layer alone. Atoms count as bonded within 1.22 times the sum of their covalent radii plus 0.1 Å, and hollows of different stacking aren't told apart. Wavenumbers are with the slab held still, so by the reduced mass the stretch of a bond to one of its atoms is too low, by up to about half where that atom is much the lighter. The layer is held still too, so the stretch of a heavy atom's bond to one of its light atoms can be several times too low. The layer's copies are spectators, and whatever the equation names is added to them. Every structure has that same count, which stay whole on the slab but are arranged anew, and its energy is taken against the layer alone, as its own search arranged it, which needn't be the lowest way. What is added can squeeze the spectators into the rest of a small cell, which can cost more than on a wide face at this coverage. Only a metal atom that is added, bare or in a complex, may bond to spectators, and not if one of its ligands is their like. Any other bond to one counts as another species, and so as another step. Whether such a layer would form, or last at a process's temperature, isn't tested here. Each reactant and product is at its lowest found, in a cell of its own with the whole layer. But Ru(acac)2(CO)2* was sought by landing the free molecule, so a lower form may lie behind a barrier. A path may pass through such a form, and the values still count from the given one.", "the_layer_alone_in_rev-vdW-DF2": {"copies_by_their_bonds": {"C to 1 Ru (×2); C to 2 Ru; O to 2 Ru (×2)": 2}}, "search": "The learned potential PET-MAD began 18 scans and 40 guesses with the bonds half made, tried tops in 112 further arrangements of the spectators, and refined the lowest. DFT tried 3 of its lowest paths, and a lower one may exist. Moves between sites, of the spectators too, are taken to be faster than the step.", "known_errors": ["Against 15 barriers of small molecules on Ru, Rh, Ir and NiAl, derived from measurements (three are those of functionals that match molecular beams, one of them RPBE), the mean absolute error was 0.41 eV (46% of the mean size) in rev-vdW-DF2, 0.50 (55%) in r²SCAN+rVV10, 0.35 (39%) in optB88-vdW and 0.16 (18%) in RPBE. On average rev-vdW-DF2 put the 7 from the gas 0.56 eV (77%) too low, the 5 splittings on the surface 0.29 eV (31%) too low and the 3 recombinations 0.28 eV (22%) too high. In rev-vdW-DF2, 29 differences between them of over 0.2 eV (0.87 on average) were 58% off, and 86% had the right sign. So rev-vdW-DF2 missed our pass mark (0.2 eV and 25%, with differences under 50% off and 85% right in sign). RPBE met it. Trends between faces are barely tested. No measured case had a halogen, a precursor or a large ligand, or was on Mo or a silicide.", "In all 26 whole reactions that were checked against tabulated enthalpies (of metal halides, carbonyls and RuO₄), all four methods put the way from the gaseous precursor to the film too far uphill, by a mean 1.6 to 1.9 eV a molecule (47% to 57% of the mean size). Their spread doesn't show this error, and how it's shared among the steps is unknown.", "That check is of clean faces. Among spectators only two values were checked, water's binding among O on Ru and CO's barrier to burning among O on Rh (with 0.44 of a layer, against the measured 0.5), and the mean absolute error was 0.18 eV (20% of the mean size) in rev-vdW-DF2, 0.33 (37%) in r²SCAN+rVV10, 0.18 (21%) in optB88-vdW and 0.27 (30%) in RPBE. These are too few for a pass.", "A lower arrangement may exist. A fragment that is no step's reactant has seldom had such a start.", "Of 161 random states and tops on covered faces, a search twice as long from another seed found one lower by over 0.1 eV for 29 (18%), by 1.12 eV at most, and only a higher one for 25. It found one for 1 of the 2 that had none.", "In 14 random cases with no spin in the narrower cells, VASP's r²SCAN+rVV10 gave the saddles' heights over their two ends within 0.008 eV of this program's on average (1.0% of their mean size), and 0.04 eV at worst."], "outcome": "The top is a saddle that was converged on DFT's forces, with a negative curvature along its mode. DFT relaxations from its two sides gave the structures before and after it. Those could stop at 0.05 eV/Å, so either may be a shelf and no true minimum.", "top_above_the_reactants_eV": {"covered": {"rev-vdW-DF2": 0.46, "r²SCAN+rVV10": 0.44, "optB88-vdW": 0.41, "RPBE": 0.3, "range": "0.16 eV, 40% of their mean size (0.05 eV without RPBE)"}, "clean": {"rev-vdW-DF2": 0.1, "r²SCAN+rVV10": 0.24, "optB88-vdW": 0.02, "RPBE": 0.04}}, "top_above_the_free_molecule_eV": {"covered": {"rev-vdW-DF2": -2.46, "r²SCAN+rVV10": -3.11, "optB88-vdW": -2.55, "RPBE": 1.26, "range": "4.37 eV, 186% of their mean size (0.65 eV without RPBE)", "signs": "differ, but only by RPBE's"}, "clean": {"rev-vdW-DF2": -2.78, "r²SCAN+rVV10": -3.46, "optB88-vdW": -2.74, "RPBE": 0.56}}, "rise_of_the_top_from_the_clean_face_eV": {"rev-vdW-DF2": 0.33, "r²SCAN+rVV10": 0.34, "optB88-vdW": 0.19, "RPBE": 0.7, "range": "0.51 eV, 131% of their mean size (0.15 eV without RPBE)", "signs": "agree"}, "rates": {"about": "By transition-state theory, at kT/h over the highest in free energy of the top and the two sides, with no tunnelling, diffusion or count of equivalent paths. Where two fragments meet, a constant is per site, and is to be multiplied by both coverages. The adsorbate's atoms vibrate harmonically on a rigid slab, with imaginary modes and those under 50 cm⁻¹ raised to that, which understates the entropy of what is loosely bound. They leave out the layer's own vibrations and the entropy of its arrangements. The products apart have no energy here, so no rise to them is counted.", "°C": [200, 300, 400], "forward": {"rev-vdW-DF2_zero_point_change_to_the_top_eV": 0.01, "rev-vdW-DF2_prefactor_over_the_top_at_300_°C_per_s": "8.7e+12", "log10_rate_constant_per_s": {"rev-vdW-DF2": [8.0, 8.9, 9.5], "r²SCAN+rVV10": [8.2, 9.0, 9.6], "optB88-vdW": [8.5, 9.3, 9.9], "RPBE": [9.6, 10.2, 10.7], "range": [1.6, 1.3, 1.2], "range_without_RPBE": [0.5, 0.4, 0.4]}}, "from_the_gas": {"about": "Of an ideal gas that is trapped at every collision, and then either leaves or takes this step, on 15 sites a nm². It assumes a free way to where the path begins, which may be a ready hole in the layer, so the real chance may be orders of magnitude lower.", "collisions_per_site_and_s_at_10_Pa": [4300.0, 3900.0, 3600.0], "log10_chance_per_collision_if_the_way_in_is_free": {"rev-vdW-DF2": [0.0, 0.0, 0.0], "r²SCAN+rVV10": [0.0, 0.0, 0.0], "optB88-vdW": [0.0, 0.0, 0.0], "RPBE": [-22.3, -20.0, -18.3], "range": [22.3, 20.0, 18.3], "range_without_RPBE": [0.0, 0.0, 0.0]}}}, "in_rev-vdW-DF2": {"apart": {"Ru(acac)2(CO)2*": "Ru to 2 Ru; C to 1 Ru (×3); O to 1 Ru (×3); C to 3 Ru"}, "along_the_path": {"before": {"eV_against_the_top_on_the_structures_mesh": -0.36, "parting_Ru1–C32_Å": 2.09, "bonded": "Ru to 1 Ru; C to 1 Ru (×4); O to 1 Ru (×3)"}, "top": {"eV_against_the_top_on_the_structures_mesh": 0.0, "parting_Ru1–C32_Å": 2.83, "bonded": "Ru to 2 Ru; C to 1 Ru (×3); O to 1 Ru (×2); C to 2 Ru"}, "after": {"eV_against_the_top_on_the_structures_mesh": -0.13, "parting_Ru1–C32_Å": 3.34, "bonded": "Ru to 3 Ru; C to 1 Ru (×3); O to 1 Ru (×2); C to 3 Ru"}}, "at_the_top": {"bonds_to_the_slab_Å": {"Ru1–Ru(s)": [2.99, 3.08], "C6–Ru(s)": [2.21], "O7–Ru(s)": [2.1], "C8–Ru(s)": [2.26], "C10–Ru(s)": [2.21], "O15–Ru(s)": [2.07], "C32–Ru(s)": [1.9, 2.28]}, "own_bonds_Å": {"C2–C6": 1.51, "Ru1–O7": 2.05, "C6–O7": 1.39, "C6–C8": 1.44, "C8–C10": 1.47, "C10–C11": 1.51, "Ru1–O15": 2.12, "C10–O15": 1.41, "C16–C20": 1.51, "Ru1–O21": 2.06, "C20–O21": 1.28, "C20–C22": 1.4, "C22–C24": 1.41, "C24–C25": 1.51, "Ru1–O29": 2.07, "C24–O29": 1.28, "Ru1–C30": 1.84, "C30–O31": 1.17, "C32–O33": 1.19}, "bader_charge_e": -1.23, "bader_charges_e": {"Ru1": 1.16, "C2": 0.03, "C6": 0.42, "O7": -1.01, "C8": -0.12, "C10": 0.38, "C11": 0.03, "O15": -1.03, "C16": 0.02, "C20": 0.74, "O21": -1.07, "C22": -0.06, "C24": 0.76, "C25": 0.02, "O29": -1.08, "C30": 0.9, "O31": -1.14, "C32": 0.65, "O33": -1.11}, "work_function_eV": {"the_layer_alone": 4.42, "with_it": 3.9}, "wavenumbers_cm-1": "79i 39 45 61 68 72 80 95 99 101 108 122 140 168 174 182 193 209 228 232 241 244 260 267 277 285 288 307 353 381 385 415 425 433 436 443 506 514 534 544 550 570 587 595 647 658 662 769 788 825 866 926 936 939 993 1001 1004 1008 1009 1015 1016 1047 1135 1181 1190 1239 1254 1343 1344 1346 1348 1386 1392 1399 1412 1420 1422 1423 1426 1429 1452 1513 1543 1743 1925 2807 2924 2929 2952 2960 2999 3007 3010 3020 3039 3050 3051 3054 3113", "to_the_nearest_spectators_Å": ["O33–H(l) 2.22", "O33–H(l) 2.39"], "structure_Å": "Ru1 0.00 0.00 2.63; C2 1.95 -3.56 2.74; H3 2.06 -3.13 3.75; H4 1.68 -4.62 2.81; H5 2.95 -3.48 2.25; C6 0.91 -2.76 2.00; O7 1.30 -1.43 1.92; C8 -0.44 -3.25 2.03; H9 -0.52 -4.26 2.44; C10 -1.72 -2.53 1.98; C11 -2.71 -2.86 3.09; H12 -3.69 -2.42 2.88; H13 -2.32 -2.44 4.04; H14 -2.83 -3.94 3.19; O15 -1.60 -1.13 1.83; C16 -0.17 -2.02 6.46; H17 0.92 -2.12 6.56; H18 -0.56 -3.00 6.15; H19 -0.60 -1.75 7.43; C20 -0.49 -1.00 5.40; O21 0.03 -1.26 4.25; C22 -1.32 0.09 5.69; H23 -1.68 0.17 6.71; C24 -1.81 1.02 4.76; C25 -2.79 2.06 5.25; H26 -2.38 3.06 5.06; H27 -3.73 1.98 4.68; H28 -3.01 1.95 6.31; O29 -1.50 1.11 3.52; C30 1.39 1.01 3.28; O31 2.28 1.62 3.73; C32 -0.15 2.61 1.55; O33 -0.45 3.26 2.50; Ru(s) -1.07 -0.82 -0.14; Ru(s) 0.34 1.52 0.08; Ru(s) 0.37 -3.26 -0.08; Ru(s) 1.69 -0.88 -0.06; Ru(s) -2.31 -3.15 -0.06; Ru(s) -1.04 3.90 -0.11; H(l) 0.36 5.15 3.35; H(l) -2.54 4.31 2.99"}}, "notes": ["In RPBE the reactant lies above the free molecule at this structure, so barriers and rates from that state mean little there."], "doubts": ["The barrier to getting through the layer from the gas has no estimate here, and may be what limits this step."], "run_times": ["a search for a fragment's layers with the learned potential PET-MAD (226 atoms): 8,138 s on 16 vCPUs (AMD EPYC).", "anneals by molecular dynamics, and relaxations with a learned potential, and not DFT (128 atoms): 117 s on one shared H100.", "relaxations with a learned potential, and not DFT (128 atoms): 2 s on one shared H100.", "rev-vdW-DF2 relaxation of a slab in our DFT code, 4 runs (128 atoms): 209 to 573 s each on 16 vCPUs (AMD EPYC).", "rev-vdW-DF2 single point on a slab in our DFT code, with a search for lower electronic states, 2 runs (128 atoms): 76 to 929 s each on 16 vCPUs (AMD EPYC).", "a search for a fragment's poses with the learned potential PET-MAD (133 atoms): 1,183 s on 16 vCPUs (AMD EPYC).", "a search for a step's saddles with the learned potential PET-MAD, 2 runs (133 to 161 atoms): 1,164 to 4,690 s each on 16 vCPUs (AMD EPYC, Intel Xeon).", "a search for a fragment's poses among spectators with the learned potential PET-MAD (161 atoms): 3,833 s on 16 vCPUs (Intel Xeon).", "rev-vdW-DF2 search for a saddle and its ends in our DFT code, with the learned potential PET-MAD choosing the steps (161 atoms): 4,019 s on 16 vCPUs (Intel Xeon).", "r²SCAN+rVV10 single point on a slab in our DFT code, with a search for lower electronic states, 2 runs (128 to 161 atoms): 712 to 773 s each on 16 vCPUs (Intel Xeon).", "optB88-vdW single point on a slab in our DFT code, with a search for lower electronic states, 2 runs (128 to 161 atoms): 130 to 164 s each on 16 vCPUs (AMD EPYC).", "RPBE single point on a slab in our DFT code, with a search for lower electronic states, 2 runs (128 to 161 atoms): 120 to 156 s each on 16 vCPUs (AMD EPYC).", "a run of our DFT code that needed more memory (161 atoms): 1,006 s on 16 vCPUs (Intel Xeon).", "rev-vdW-DF2 single point on a slab in our DFT code, with a search for lower electronic states (161 atoms): 547 s on 32 vCPUs (AMD EPYC).", "rev-vdW-DF2 force constants of an adsorbate by finite differences in our DFT code, 6 runs (161 atoms): 1,253 to 3,181 s each on 16 vCPUs (AMD EPYC, Intel Xeon)."]}